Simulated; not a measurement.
{"formula": "Sr2Hf3O8", "space_group": "C2/m", "property": "point defect", "of": {"defect": "Sr vacancy"}, "method": {"name": "HSE06 supercell at one k-point, with the atoms held where r²SCAN left them after a search in PBEsol, and corrected for its size", "program": "VASP 6.6.1, with our DFT code for the band gap and the permittivities, and pydefect 0.10.1 for the correction", "known_error": "This sort of defect wasn't checked systematically, but donors' levels deeper than 0.1 eV were 0.3 eV from measured ones on average, and anion vacancies' 0.5 eV; it binds localised holes less deeply than our study in r²SCAN, by up to 2 eV in the widest gaps."}, "notes": ["Charges from +4 to −2 were calculated, in a supercell of 65 atoms whose images lie 9.9 Å apart. There, at one mean-value k-point, away from Γ, VASP relaxed 52 defect structures with PBEsol, and then, with r²SCAN, the best at each charge that the defect held. A relaxation stops, often at its first step in the second functional, once it is predicted to gain under 4 meV more in the first or 8 meV in the second, and that gain is counted. One that runs out of steps may have up to 50 meV left. The size correction (after Kumagai and Oba) uses a static permittivity of 9.4 to 17.6 by axis.", "VASP then ran HSE06 on seven of the defect's structures and on the perfect cell, with the atoms held. Those are the states that were stable in r²SCAN or might become so, and the hybrid hasn't tested any other charge. The valence-band top is the perfect cell's highest level, moved by r²SCAN's step from its k-point to the true top, and the gap of 6.0 eV is HSE06's by our DFT code. These values leave out spin–orbit coupling, which hardly changes the ground state's gap.", "At a charge of 0 or above, the vacancy's holes can bond the anions around it in many ways. So further starting structures brought those anions together, or moved one towards the empty site. The most promising new structures, if any, were also relaxed in r²SCAN, and count where it finds them clearly lower. A still lower one isn't ruled out.", "Only the nearest neighbours are listed, so longer bonds may be left out.", "The remaining notes are on the crystal's structure and ground state.", "The gap in r²SCAN is typically 20 to 30% too narrow, by our tests."], "caution": "Some of these results are doubtful; see the notes after them.", "values": {"host_band_gap_eV": 5.95, "stable_charges": null, "transition_levels": [{"charges": "+3/-1", "above_valence_band_eV": null, "below_conduction_band_eV": null}, {"charges": "-1/-2", "above_valence_band_eV": 1.25, "below_conduction_band_eV": 4.7}]}, "structure": {"cell": {"a": 11.859, "b": 6.515, "c": 5.451, "beta": 110.71}, "sites": [["Sr", "4i", 0.2798, 0, 0.8409], ["Hf", "2a", 0, 0, 0], ["Hf", "4h", 0, 0.2629, 0.5], ["O", "4i", 0.0961, 0, 0.4071], ["O", "4i", 0.3969, 0, 0.5445], ["O", "8j", 0.1027, 0.2169, 0.8912]], "relaxed_in": "r²SCAN", "starting_structure": "a calculated one from the Alexandria database"}, "ground_state": {"method": "r²SCAN", "program": "our DFT code", "energy_above_hull_meV_per_atom": 69, "magnetic_order": "none"}, "notes_on_the_results": {"notes": ["The study in r²SCAN has these doubts. The closed shell at a charge of +2 came out unstable beside a stable open one, from whose structure it wasn't started. So a lower form or spin of it may have been missed, and its energy and levels aren't settled. With the Fermi level at the valence-band top, Hf on Sr's site and a distant vacancy of Hf together cost 1.4 eV less, so there this vacancy may turn into such a pair. By this method a hole also traps itself in the perfect crystal, by 0.79 eV, so no more than the rest of its depth binds it to the defect. The hybrid ran only on its structures, so a level beside a charge of +2 isn't settled here either.", "As the Fermi level rises through the gap, the defect's charge seems to go from +3 to −1, then −2. (+3/−1) isn't settled, and came out 1.24 eV above the valence-band top and 4.71 eV below the conduction-band bottom. It takes more than one electron at once (negative U), and there the charge +2 lies 0.03 eV higher, +1 lies 0.19 eV higher and 0 lies 0.00 eV higher. (−1/−2) lies 1.25 eV above the valence-band top and 4.70 eV below the conduction-band bottom.", "Counting from the valence-band top, the study from r²SCAN's energies, in the same gap, has (+3/−1) unsettled at 1.04 eV; (−1/−2) at 1.67 eV. That study's energy at a charge of −1 isn't plain r²SCAN's, whose self-interaction tends to spread a carrier. The trapped hole's energy is taken from its orbital, as calculated in the same structure without that carrier. Not all of that study's levels are settled.", "At a charge of −2, its 6 nearest O (at first 2.46 to 2.63 Å away) move about 0.15 Å outwards. At a charge of −1, with one unpaired electron and 75% of the atoms' spin on one O, its 6 nearest O (at first 2.46 to 2.63 Å away) move about 0.15 Å outwards. At a charge of +3, with one unpaired electron and 94% of the atoms' spin on three O, one O atom nearby moves 2.5 Å, into the empty site, and then has 2 O at 1.36 Å.", "At a charge of +3, HSE06 leaves a force of 1.3 eV/Å, net of any in the perfect cell, on an atom, so that state might gain up to some tenths of an eV by relaxing. With self-interaction taken out, the study in r²SCAN traps a hole 1.67 eV from the valence-band top, at a charge of −1. Methods can differ by half an eV or more on such a carrier, even on one structure.", "HSE06 often makes so wide a gap too narrow, by a few tenths of an eV or, in the widest, by over 2 eV, so levels may lie further from one edge or both than is given, and one just inside the true gap may be missed."]}, "run_times": {"this_property": ["Our DFT code, r²SCAN single point (13 atoms, 48 k-points): 8 s on 4 vCPUs (Intel Xeon 6975P-C).", "Our DFT code, HSE06 single point with band energies (13 atoms, 30 k-points, bands at 5 k-points): 40 s on 16 vCPUs (AMD EPYC).", "Our DFT code, r²SCAN single point with band energies (13 atoms, 135 k-points, bands at 4 k-points): 20 s on 4 vCPUs (Intel Xeon 6975P-C).", "Our DFT code, r²SCAN DFPT Γ-point phonons, permittivity and Born charges with their ground state (13 atoms, 48 k-points, further k-points of its own for the field's response): 5 s on one H100 GPU.", "pydefect, finite-size charge corrections, 69 runs: 2 to 5 s each on 4 vCPUs, summing to 2.9 min.", "Its runs, timed or not, include those on the perfect crystal, and the semilocal search for the defect's structures."]}}